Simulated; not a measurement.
{"formula": "Sc2FeAl", "space_group": "P4/mmm", "property": "orbital make-up of the electronic states", "method": {"name": "r²SCAN, with Löwdin's projections of the states", "program": "our DFT code", "known_error": "In our tests on 61 crystals, our DFT code and VASP agreed within 0.05 eV on a centre and 1 point on a share nine times in ten, but another choice of orbitals often changes a share by 10 to 60% of itself, and typically moves a centre by 0.1 eV, or by 0.3 for an early metal's d and 0.7 for a metal's p."}, "notes": ["Our DFT code projects the states on free atoms' orbitals, made orthogonal by Löwdin's method, and our own script averages over energy, so counts and shares are approximate.", "A shell's centre is the mean energy of the middle 80% of its filled states, over all its element's atoms, and its marks are the means around their 10% and 90% points. Its count includes its share of the bonds, so a formally empty shell has one too.", "Energies are from the Fermi level, and states are counted down to −12 eV, or −17 for Sc 3d and Al 3p. A shell may have gaps between its marks, so its centre is a mean and needn't be a level. Weight in a distant band can pull a mark far out, and the centre too.", "Densities of states are of both spins, and are converged to about 5%, except beside narrow peaks and in dips. Those at the Fermi level are averaged over about 0.1 eV, so beside a steep edge they take in its tail.", "The rest of the states lies in shells that aren't named, such as most elements' outer s, or in no orbital, as between the atoms. Most metals' empty p shells aren't projected on, so their neighbours' counts and shares take in part of that weight.", "The d shell of Sc is wide enough to take in part of the neighbours' states, so its weight in the filled states and at the Fermi level can be too high.", "The remaining notes are on the crystal's structure and ground state.", "r²SCAN puts the magnetic metals Cr, Fe and Co too low in energy beside many of their compounds, so one that has been made can seem unstable, most of all where that element is among its competing phases.", "r²SCAN can give a metal moments that are too large, or that the real one lacks, and can choose the wrong order."], "caution": "The crystal's structure or ground state is in some doubt; see the notes after the results.", "values": {"filled_shells": {"Sc 3d": {"electrons_per_atom": 1.9, "centre_eV": -1.53, "lower_mark_eV": -3.7, "upper_mark_eV": -0.3}, "Fe 3d": {"electrons_per_atom": 6.8, "centre_eV": -1.91, "lower_mark_eV": -3.0, "upper_mark_eV": -0.3}, "Al 3p": {"electrons_per_atom": 2.5, "centre_eV": -2.22, "lower_mark_eV": -5.2, "upper_mark_eV": -0.5}}, "states_at_the_fermi_level_per_eV_per_atom": 0.75, "mean_states_per_eV_per_atom_in_ranges_from_the_fermi_level": {"−1.5 to 0 eV": 1.01, "−0.3 to 0 eV": 1.02, "0 to 0.3 eV": 0.68, "0 to 1.5 eV": 0.6}, "shares_at_the_fermi_level_percent": {"Fe 3d": 47, "Sc 3d": 36, "Al 3p": 9, "the rest": 8}, "states_at_the_fermi_level_per_eV_per_atom_of_its_element": {"Sc 3d": 0.54, "Fe 3d": 1.42, "Al 3p": 0.26}}, "structure": {"cell": {"a": 3.265, "c": 6.788}, "sites": [["Sc", "2g", 0, 0, 0.2259], ["Fe", "1c", 0.5, 0.5, 0], ["Al", "1d", 0.5, 0.5, 0.5]], "relaxed_in": "r²SCAN", "starting_structure": "a calculated one from the Alexandria database"}, "ground_state": {"method": "r²SCAN", "program": "our DFT code", "energy_above_hull_meV_per_atom": 78, "magnetic_order": "antiferromagnetic", "kind_of_order_is_decided_in_this_method": false}, "notes_on_the_results": {"notes": ["Within 1.5 eV of the Fermi level the density of states, per eV and atom and averaged over about 0.1 eV, is highest (1.40) at −0.60 eV. It stays above half of that from −0.83 to +0.08 eV. Within 1.5 eV of the Fermi level it is lowest (0.46) at +0.65 eV.", "The remaining notes are on the crystal's structure and ground state.", "Learned potentials relaxed some other structures of this formula and put them higher, and DFT didn't calculate them, so one may still be lower.", "The magnetic order is undecided, since the lowest states are too close to rank with confidence.", "Against the structure on which the magnetic orders were first compared, the lowest one's relaxation strains the crystal by up to 2.4%."]}, "run_times": {"this_property": ["Our DFT code, r²SCAN single point with density of states (8 atoms, 363 k-points, 2,000-point k-mesh for the density of states, spin-polarised): 28 s on 16 vCPUs (AMD EPYC)."]}}